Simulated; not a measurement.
{"formula": "C6H11ClNO2Rh", "space_group": "P-1", "property": "electric field gradients and quadrupole couplings", "method": {"name": "r²SCAN+rVV10", "program": "dft", "known_error": "In our tests on 74 crystals, 83 quadrupole couplings of various elements lay typically 10% from the measured ones, and within 25% four times in five, though small ones can be far off."}, "notes": ["The gradients are for atoms at rest. Vzz is the tensor's principal value of largest size. A coupling is the size of eQVzz/h, for the isotope's tabulated quadrupole moment Q (Stone, IAEA, INDC(NDS)-0833, 2021). A site's number counts its element's sites in the structure's order.", "Our tests had no ²H, and no ¹⁴N in a molecule. Where water or a CH₃, NH₃ or NH₄ group turns, a measured coupling is an average, and can be far smaller.", "The remaining notes are on the crystal's structure and ground state.", "In a crystal of molecules, the gap in r²SCAN+rVV10 was typically 35 to 45% narrower than by G₀W₀ in our tests."], "caution": "Some of these results are doubtful; see the notes after them.", "structure": {"cell": {"a": 7.021, "b": 7.297, "c": 10.33, "alpha": 80.66, "beta": 83.06, "gamma": 61.49}, "sites": [["N", "2i", 0.1336, 0.261, 0.1914], ["H", "2i", 0.0582, 0.0756, 0.8522], ["H", "2i", 0.1351, 0.8183, 0.9319], ["H", "2i", 0.0931, 0.3444, 0.1003], ["H", "2i", 0.1885, 0.86, 0.7606], ["H", "2i", 0.2062, 0.9561, 0.2769], ["H", "2i", 0.2128, 0.5495, 0.2801], ["H", "2i", 0.2688, 0.9793, 0.1065], ["H", "2i", 0.2905, 0.5428, 0.1105], ["H", "2i", 0.395, 0.1518, 0.3119], ["H", "2i", 0.4667, 0.1504, 0.1423], ["H", "2i", 0.4909, 0.4414, 0.2273], ["Rh", "2i", 0.128, 0.5449, 0.6845], ["C", "2i", 0.0133, 0.7329, 0.5394], ["C", "2i", 0.0713, 0.9236, 0.8419], ["C", "2i", 0.1469, 0.0536, 0.1839], ["C", "2i", 0.3343, 0.4563, 0.2082], ["C", "2i", 0.3469, 0.2419, 0.2155], ["C", "2i", 0.3591, 0.3651, 0.5856], ["O", "2i", 0.0591, 0.1485, 0.5513], ["O", "2i", 0.4963, 0.7489, 0.4741], ["Cl", "2i", 0.2664, 0.315, 0.8772]], "relaxed_in": "r²SCAN+rVV10", "starting_structure": "a measured one from the Crystallography Open Database"}, "values": {"sites": {"N": {"Vzz_1e21_V_per_m2": -4.61, "asymmetry": 0.41, "isotope": "14N", "quadrupole_coupling_size_MHz": 2.28, "highest_NQR_line_MHz": 1.95}, "H1": {"Vzz_1e21_V_per_m2": 2.77, "asymmetry": 0.02, "isotope": "2H", "quadrupole_coupling_size_MHz": 0.191, "highest_NQR_line_MHz": 0.145}, "H2": {"Vzz_1e21_V_per_m2": 2.8, "asymmetry": 0.03, "isotope": "2H", "quadrupole_coupling_size_MHz": 0.193, "highest_NQR_line_MHz": 0.147}, "H3": {"Vzz_1e21_V_per_m2": 3.14, "asymmetry": 0.1, "isotope": "2H", "quadrupole_coupling_size_MHz": 0.217, "highest_NQR_line_MHz": 0.168}, "H4": {"Vzz_1e21_V_per_m2": 2.78, "asymmetry": 0.03, "isotope": "2H", "quadrupole_coupling_size_MHz": 0.192, "highest_NQR_line_MHz": 0.146}, "H5": {"Vzz_1e21_V_per_m2": 2.72, "asymmetry": 0.07, "isotope": "2H", "quadrupole_coupling_size_MHz": 0.188, "highest_NQR_line_MHz": 0.144}, "H6": {"Vzz_1e21_V_per_m2": 2.76, "asymmetry": 0.03, "isotope": "2H", "quadrupole_coupling_size_MHz": 0.191, "highest_NQR_line_MHz": 0.144}, "H7": {"Vzz_1e21_V_per_m2": 2.64, "asymmetry": 0.07, "isotope": "2H", "quadrupole_coupling_size_MHz": 0.182, "highest_NQR_line_MHz": 0.14}, "H8": {"Vzz_1e21_V_per_m2": 2.79, "asymmetry": 0.03, "isotope": "2H", "quadrupole_coupling_size_MHz": 0.193, "highest_NQR_line_MHz": 0.146}, "H9": {"Vzz_1e21_V_per_m2": 2.7, "asymmetry": 0.06, "isotope": "2H", "quadrupole_coupling_size_MHz": 0.187, "highest_NQR_line_MHz": 0.143}, "H10": {"Vzz_1e21_V_per_m2": 2.64, "asymmetry": 0.07, "isotope": "2H", "quadrupole_coupling_size_MHz": 0.182, "highest_NQR_line_MHz": 0.14}, "H11": {"Vzz_1e21_V_per_m2": 2.79, "asymmetry": 0.03, "isotope": "2H", "quadrupole_coupling_size_MHz": 0.193, "highest_NQR_line_MHz": 0.146}, "Rh": {"Vzz_1e21_V_per_m2": -3.4, "asymmetry": 0.26}, "C1": {"Vzz_1e21_V_per_m2": -6.35, "asymmetry": 0.17}, "C2": {"Vzz_1e21_V_per_m2": 0.75, "asymmetry": 0.38}, "C3": {"Vzz_1e21_V_per_m2": 3.08, "asymmetry": 0.18}, "C4": {"Vzz_1e21_V_per_m2": 0.74, "asymmetry": 0.42}, "C5": {"Vzz_1e21_V_per_m2": 3.05, "asymmetry": 0.21}, "C6": {"Vzz_1e21_V_per_m2": -6.68, "asymmetry": 0.15}, "O1": {"Vzz_1e21_V_per_m2": 1.74, "asymmetry": 0.34, "isotope": "17O", "quadrupole_coupling_size_MHz": 1.07, "highest_NQR_line_MHz": 0.316}, "O2": {"Vzz_1e21_V_per_m2": 1.55, "asymmetry": 0.98, "isotope": "17O", "quadrupole_coupling_size_MHz": 0.961, "highest_NQR_line_MHz": 0.255}, "Cl": {"Vzz_1e21_V_per_m2": 13.9, "asymmetry": 0.18, "Vzz_axis": "towards a neighbouring Rh", "isotope": "35Cl", "quadrupole_coupling_size_MHz": 27.5, "highest_NQR_line_MHz": 13.8}}}, "ground_state": {"method": "r²SCAN+rVV10", "program": "dft", "energy_above_hull_meV_per_atom": 163, "magnetic_order": "none"}, "notes_on_the_results": {"notes": ["By Löwdin's projections, Cl's p orbital along the axis of Vzz holds 1.70 electrons, and the two across it 1.94 each on average. These counts move charge from anions to cations, so they compare only between sites with like neighbours, and to about 0.03 electron. In our tests such counts followed large changes of a gradient, but not always those of about 10%.", "Where the asymmetry is near 1, Vzz's sign and axis say little.", "The remaining notes are on the crystal's structure and ground state.", "Its volume ends 7% smaller than in the measured structure from which it began. The calculation leaves out thermal and zero-point expansion."]}, "run_times": {"this_property": ["r²SCAN+rVV10 single point with electric field gradients (44 atoms, 90 k-points): 25 s on 16 vCPUs (AMD EPYC).", "r²SCAN+rVV10 single point (44 atoms, 90 k-points): 31 s on 16 vCPUs (AMD EPYC).", "Together these used 15 vCPU-minutes."]}}